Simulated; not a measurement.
{"material": "amorphous Hf₀.₉Si₀.₁O₂ on Si₃Ge", "family": "amorphous insulators on silicon, germanium and other cubic channels", "design": {"channel": "Si3Ge", "host": "Hf", "guest": "Si", "share": 0.1, "nitrogen": 0}, "what": "one periodic stack of amorphous Hf₀.₉Si₀.₁O₂ and Si₃Ge(001), with two interfaces", "formula": "Hf34Ge24O92Si68", "method": "A stack is periodic, with two abrupt interfaces on Si₃Ge(001), and has no native oxide, interlayer, hydrogen or fixed charge. The insulator has just enough extra anions to take the electrons of the faces' cut bonds. The channel is an unstrained, ordered cell of eight atoms, and not a random alloy. The insulator was melted and quenched between the faces by the learned potential PET-MAD, with every mass set to 25 u, under restraints that keep the channel whole, its back bonds free of anions, the anions apart and the film unpolarised. Then r²SCAN relaxed it for up to about eight steps at one k-point, with the channel's inner planes held, and lined up the two sides by the potentials at their atoms. The insulator's edges are medians over 6 cells of the glass alone, which PET-MAD quenched and r²SCAN relaxed. They are from PBE0 with 1/ε∞ of exact exchange, in one snapshot of PET-MAD's zero-point and 300 K vibrations. The channel's edges are HSE06's at r²SCAN's lattice, with the valence edge raised as spin–orbit coupling raises r²SCAN's. The code is our DFT code, but for the channel's lattice and spin–orbit shift and the glass's ε∞, which are VASP's.", "check_against_measurements": {"summary": "This method failed its check, against internal photoemission from one group on 12 channels and photoemission from seven groups on silicon. Between channels, a change in the insulator's conduction edge over the channel's valence edge was 0.68 eV off (root mean square), where 0.5 was allowed and predicting no change gives 0.70. A change of insulator was 0.69 eV off for electrons, against 0.64, and 0.87 for holes, against 0.92. Without silica, both were about twice as far off as predicting no change. Against internal photoemission, the conduction edges of insulators other than silica lay 0.5 eV too low on silicon, on average, and 0.5 eV too high on germanium. Barriers for holes were 0.7 eV too high on average, and Al₂O₃'s and HfO₂'s on silicon 0.9 to 2.3 eV too high. Nine of the alloy channels weren't compared, SiGe among them. The channel's gap, which the barrier for electrons subtracts, is unchecked, as are the density, the permittivity and the bonds.", "properties": {}}, "caveats": ["The potential feels no long-range field, and it sets where the ions near the interface end up, and so the interface's dipole. Melting eight pairs again in r²SCAN moved their mean barriers by up to 0.7 eV, and the standard errors leave that out.", "A stack has a gap if r²SCAN gives it over 0.3 eV at its one k-point. The others are averaged in, and the mean is unsound if they are the majority.", "By our own rule, a cell is partly crystallised if its cations' strongest Bragg peak is over half a perfect crystal's. Glassy ones have 0.15 to 0.4 of it, and some lie between.", "The hybrid's gaps of these glasses can miss those of real films by about 2 eV either way. Silica's is 9.9 eV against a measured 8.9 (Afanas'ev and Stesmans, 2000)."], "against_photoemission": "This very pair wasn't compared. In the check's Hf₀.₉Si₀.₁O₂ on Si, the insulator's conduction edge over the channel's valence edge is 0.25 eV below one group's measured value, and the barrier for holes is 0.63 eV above one group's measured value. This design may miss by another amount.", "this_stack": {"electron_barrier_ev": 2.215, "hole_barrier_ev": 3.348, "r2scan_gap_at_one_k_point_ev": 1.133}, "mean_of_all_stacks": {"electron_barrier_ev": 2.022, "hole_barrier_ev": 3.543, "percent_with_a_gap": 90.0}, "partly_crystallised": false, "strongest_bragg_peak_of_the_cations": 0.214, "mean_atom_of_the_channel_faces": {"bonds_to_insulator_anions": 2.062, "bonds_to_insulator_cations": 0.0, "bonds_along_the_face": 0.0, "share_with_under_four_bonds": 0.0}, "largest_force_left_ev_angstrom": 0.125, "quench_ps": 13.8, "structure_from_learned_potential": {"lattice_angstrom": [[10.99, 0.0, 0.0], [0.0, 10.99, 0.0], [0.0, 0.0, 30.481]], "sites_fractional": [["Si", 0.9665, 0.968, 0.4565], ["Si", 0.28, 0.2609, 0.463], ["Si", 0.0111, 0.5308, 0.454], ["Si", 0.2325, 0.7159, 0.4562], ["Si", 0.5309, 0.022, 0.4555], ["Si", 0.7243, 0.2369, 0.4564], ["Si", 0.4863, 0.4798, 0.4506], ["Si", 0.7724, 0.7587, 0.4459], ["Ge", 0.1202, 0.3653, 0.4167], ["Si", 0.3817, 0.1265, 0.4118], ["Ge", 0.1237, 0.8696, 0.4125], ["Si", 0.3757, 0.6233, 0.4081], ["Ge", 0.6233, 0.3678, 0.4052], ["Si", 0.8724, 0.1249, 0.4125], ["Ge", 0.6243, 0.875, 0.4077], ["Si", 0.8875, 0.6304, 0.4012], ["Si", 0.9985, 0.2467, 0.3652], ["Ge", 0.2508, 0.001, 0.3652], ["Si", 0.0077, 0.7561, 0.359], ["Ge", 0.2465, 0.4933, 0.3639], ["Si", 0.4955, 0.2465, 0.3606], ["Ge", 0.7517, 0.0034, 0.3618], ["Si", 0.498, 0.7492, 0.3622], ["Ge", 0.7518, 0.501, 0.3607], ["Si", 0.1236, 0.1264, 0.3155], ["Si", 0.3764, 0.3736, 0.3155], ["Si", 0.1236, 0.6264, 0.3155], ["Si", 0.3764, 0.8736, 0.3155], ["Si", 0.6236, 0.1264, 0.3155], ["Si", 0.8764, 0.3736, 0.3155], ["Si", 0.6236, 0.6264, 0.3155], ["Si", 0.8764, 0.8736, 0.3155], ["Si", 0.9986, 0.0014, 0.2714], ["Si", 0.2514, 0.2486, 0.2714], ["Si", 0.9986, 0.5014, 0.2714], ["Si", 0.2514, 0.7486, 0.2714], ["Si", 0.4986, 0.0014, 0.2714], ["Si", 0.7514, 0.2486, 0.2714], ["Si", 0.4986, 0.5014, 0.2714], ["Si", 0.7514, 0.7486, 0.2714], ["Ge", 0.1236, 0.3736, 0.2263], ["Si", 0.3764, 0.1264, 0.2263], ["Ge", 0.1236, 0.8736, 0.2263], ["Si", 0.3764, 0.6264, 0.2263], ["Ge", 0.6236, 0.3736, 0.2263], ["Si", 0.8764, 0.1264, 0.2263], ["Ge", 0.6236, 0.8736, 0.2263], ["Si", 0.8764, 0.6264, 0.2263], ["Si", 0.9986, 0.2486, 0.1803], ["Ge", 0.2514, 0.0014, 0.1803], ["Si", 0.9986, 0.7486, 0.1803], ["Ge", 0.2514, 0.5014, 0.1803], ["Si", 0.4986, 0.2486, 0.1803], ["Ge", 0.7514, 0.0014, 0.1803], ["Si", 0.4986, 0.7486, 0.1803], ["Ge", 0.7514, 0.5014, 0.1803], ["Si", 0.1236, 0.1264, 0.1352], ["Si", 0.3764, 0.3736, 0.1352], ["Si", 0.1236, 0.6264, 0.1352], ["Si", 0.3764, 0.8736, 0.1352], ["Si", 0.6236, 0.1264, 0.1352], ["Si", 0.8764, 0.3736, 0.1352], ["Si", 0.6236, 0.6264, 0.1352], ["Si", 0.8764, 0.8736, 0.1352], ["Si", 0.0032, 0.9963, 0.0901], ["Si", 0.2476, 0.2541, 0.093], ["Si", 0.9955, 0.5054, 0.0916], ["Si", 0.2501, 0.7491, 0.0887], ["Si", 0.502, 0.9984, 0.0918], ["Si", 0.7504, 0.2499, 0.0907], ["Si", 0.4984, 0.5027, 0.0906], ["Si", 0.7473, 0.7514, 0.092], ["Ge", 0.1216, 0.3821, 0.0484], ["Si", 0.3775, 0.1295, 0.0524], ["Ge", 0.1229, 0.867, 0.0404], ["Si", 0.3809, 0.6308, 0.0443], ["Ge", 0.6216, 0.3729, 0.0455], ["Si", 0.8804, 0.1281, 0.0484], ["Ge", 0.6186, 0.8684, 0.0455], ["Si", 0.8735, 0.6321, 0.0479], ["Si", 0.0222, 0.2363, 0.0064], ["Ge", 0.2439, 0.028, 0.0033], ["Si", 0.9723, 0.7585, 0.9971], ["Ge", 0.2692, 0.4854, 0.0004], ["Si", 0.4735, 0.2645, 0.0055], ["Ge", 0.7724, 0.9796, 0.0058], ["Si", 0.4923, 0.7565, 0.9964], ["Ge", 0.7268, 0.5287, 0.0022], ["O", 0.2847, 0.2253, 0.5154], ["O", 0.7657, 0.5069, 0.9446], ["O", 0.3728, 0.3863, 0.4702], ["Hf", 0.1272, 0.7044, 0.6701], ["O", 0.2474, 0.855, 0.8781], ["O", 0.1932, 0.3569, 0.8104], ["O", 0.9223, 0.5112, 0.496], ["O", 0.1415, 0.1199, 0.6006], ["Hf", 0.4127, 0.1769, 0.9073], ["O", 0.2236, 0.7612, 0.7874], ["O", 0.4835, 0.4985, 0.9159], ["O", 0.5224, 0.6782, 0.8557], ["Hf", 0.8168, 0.0359, 0.8994], ["O", 0.5643, 0.216, 0.8725], ["Si", 0.9235, 0.3207, 0.7126], ["O", 0.8642, 0.8614, 0.4677], ["O", 0.5416, 0.4225, 0.8184], ["O", 0.9259, 0.9295, 0.8546], ["O", 0.2474, 0.6155, 0.7035], ["O", 0.8213, 0.2234, 0.8878], ["O", 0.4827, 0.0012, 0.8927], ["O", 0.4895, 0.7546, 0.9392], ["O", 0.5457, 0.2603, 0.6969], ["O", 0.6976, 0.5279, 0.6546], ["O", 0.5882, 0.907, 0.6772], ["Hf", 0.9673, 0.0159, 0.7066], ["O", 0.7809, 0.3589, 0.7209], ["Hf", 0.5973, 0.6204, 0.6119], ["O", 0.638, 0.9901, 0.7687], ["O", 0.082, 0.8529, 0.7084], ["O", 0.4, 0.4065, 0.7506], ["Hf", 0.3638, 0.7455, 0.8254], ["O", 0.995, 0.6766, 0.9531], ["O", 0.3821, 0.8718, 0.991], ["O", 0.4933, 0.6788, 0.6667], ["O", 0.616, 0.521, 0.7403], ["O", 0.1833, 0.3395, 0.6748], ["Hf", 0.4188, 0.5623, 0.7126], ["Hf", 0.5332, 0.3078, 0.6308], ["O", 0.464, 0.678, 0.7708], ["Hf", 0.2187, 0.9069, 0.7481], ["O", 0.6284, 0.1282, 0.4706], ["O", 0.9985, 0.2815, 0.7553], ["Hf", 0.3802, 0.3084, 0.8112], ["O", 0.7482, 0.3264, 0.4979], ["O", 0.5179, 0.2014, 0.7851], ["O", 0.7109, 0.7486, 0.7127], ["Hf", 0.8699, 0.2159, 0.6155], ["O", 0.6124, 0.64, 0.9855], ["Hf", 0.994, 0.258, 0.8996], ["O", 0.1279, 0.1419, 0.9945], ["O", 0.2467, 0.8039, 0.639], ["Hf", 0.6161, 0.333, 0.7518], ["O", 0.5232, 0.4664, 0.5876], ["Hf", 0.5552, 0.8456, 0.7449], ["O", 0.4757, 0.7528, 0.5864], ["O", 0.2586, 0.414, 0.5773], ["Si", 0.3435, 0.4851, 0.9028], ["Hf", 0.3118, 0.1252, 0.581], ["O", 0.8837, 0.872, 0.9854], ["O", 0.9713, 0.6461, 0.8474], ["Hf", 0.121, 0.5075, 0.8327], ["O", 0.4659, 0.2444, 0.5693], ["Hf", 0.3862, 0.8632, 0.5415], ["O", 0.8331, 0.936, 0.6736], ["Hf", 0.8011, 0.9171, 0.7993], ["O", 0.7005, 0.2594, 0.6171], ["Hf", 0.1276, 0.1828, 0.7826], ["O", 0.9774, 0.3029, 0.962], ["O", 0.2399, 0.9686, 0.5472], ["Hf", 0.6308, 0.6016, 0.8037], ["Hf", 0.3735, 0.8944, 0.9241], ["O", 0.7159, 0.6657, 0.4818], ["Hf", 0.7464, 0.5088, 0.512], ["O", 0.3574, 0.1417, 0.8427], ["O", 0.7417, 0.2934, 0.8009], ["O", 0.7674, 0.7328, 0.9065], ["O", 0.9256, 0.792, 0.7799], ["O", 0.4359, 0.9035, 0.8037], ["Hf", 0.0518, 0.9861, 0.5657], ["O", 0.8149, 0.5808, 0.7781], ["O", 0.9748, 0.3472, 0.5958], ["Hf", 0.4043, 0.3909, 0.5415], ["O", 0.6743, 0.778, 0.7966], ["O", 0.3768, 0.1936, 0.6421], ["Hf", 0.4199, 0.848, 0.6463], ["O", 0.0182, 0.0141, 0.5028], ["O", 0.9962, 0.0686, 0.9161], ["O", 0.3795, 0.8838, 0.7153], ["O", 0.4826, 0.9583, 0.5003], ["O", 0.7039, 0.0083, 0.849], ["Si", 0.7222, 0.8419, 0.6705], ["Hf", 0.0967, 0.9829, 0.8645], ["O", 0.7633, 0.5861, 0.5709], ["O", 0.7264, 0.0281, 0.9534], ["O", 0.2498, 0.5194, 0.9427], ["O", 0.9242, 0.1943, 0.6804], ["O", 0.3657, 0.3567, 0.9905], ["Hf", 0.6857, 0.3414, 0.856], ["O", 0.2906, 0.0534, 0.9433], ["Hf", 0.6128, 0.6298, 0.9131], ["O", 0.4193, 0.4333, 0.6664], ["Si", 0.9376, 0.6538, 0.7939], ["O", 0.3021, 0.7485, 0.5016], ["O", 0.5436, 0.4956, 0.5009], ["O", 0.1351, 0.0717, 0.7255], ["Hf", 0.8888, 0.6072, 0.9057], ["O", 0.0511, 0.5698, 0.7776], ["O", 0.9568, 0.4468, 0.6878], ["O", 0.3324, 0.3433, 0.8854], ["O", 0.7207, 0.528, 0.8623], ["Hf", 0.1223, 0.4159, 0.6207], ["O", 0.0732, 0.5927, 0.6178], ["O", 0.0872, 0.1683, 0.8506], ["Hf", 0.3382, 0.2823, 0.6991], ["O", 0.4157, 0.9785, 0.5992], ["O", 0.1256, 0.6177, 0.4694], ["Hf", 0.5322, 0.056, 0.8244], ["O", 0.7292, 0.7671, 0.6239], ["O", 0.1542, 0.997, 0.8031], ["Hf", 0.8994, 0.6815, 0.6072], ["O", 0.9203, 0.6782, 0.672], ["O", 0.5152, 0.1984, 0.9612], ["O", 0.2859, 0.57, 0.8598], ["O", 0.9922, 0.8218, 0.5888], ["O", 0.2945, 0.206, 0.7592], ["O", 0.8993, 0.0668, 0.5855], ["O", 0.0114, 0.4337, 0.8792], ["Hf", 0.7987, 0.5556, 0.7058], ["O", 0.8969, 0.0351, 0.7629]]}, "structure_after_r2scan": {"lattice_angstrom": [[10.99, 0.0, 0.0], [0.0, 10.99, 0.0], [0.0, 0.0, 30.481]], "sites_fractional": [["Si", 0.9651, 0.9674, 0.4533], ["Si", 0.2785, 0.2614, 0.4594], ["Si", 0.0101, 0.5296, 0.4505], ["Si", 0.2308, 0.7144, 0.4527], ["Si", 0.529, 0.0211, 0.4526], ["Si", 0.7228, 0.2351, 0.4535], ["Si", 0.4843, 0.4786, 0.4478], ["Si", 0.7733, 0.7568, 0.4432], ["Ge", 0.1181, 0.3635, 0.4153], ["Si", 0.3806, 0.1262, 0.4101], ["Ge", 0.1233, 0.87, 0.4112], ["Si", 0.3756, 0.6236, 0.4064], ["Ge", 0.6223, 0.3676, 0.4037], ["Si", 0.872, 0.125, 0.4112], ["Ge", 0.6229, 0.8725, 0.4068], ["Si", 0.8873, 0.6294, 0.399], ["Si", 0.9974, 0.2457, 0.3638], ["Ge", 0.2507, 0.0005, 0.3636], ["Si", 0.0079, 0.7559, 0.3579], ["Ge", 0.2459, 0.4924, 0.363], ["Si", 0.4948, 0.2457, 0.3594], ["Ge", 0.7509, 0.0025, 0.3611], ["Si", 0.4976, 0.7489, 0.3609], ["Ge", 0.7514, 0.5006, 0.3596], ["Si", 0.1236, 0.1264, 0.3155], ["Si", 0.3764, 0.3736, 0.3155], ["Si", 0.1236, 0.6264, 0.3155], ["Si", 0.3764, 0.8736, 0.3155], ["Si", 0.6236, 0.1264, 0.3155], ["Si", 0.8764, 0.3736, 0.3155], ["Si", 0.6236, 0.6264, 0.3155], ["Si", 0.8764, 0.8736, 0.3155], ["Si", 0.9986, 0.0014, 0.2714], ["Si", 0.2514, 0.2486, 0.2714], ["Si", 0.9986, 0.5014, 0.2714], ["Si", 0.2514, 0.7486, 0.2714], ["Si", 0.4986, 0.0014, 0.2714], ["Si", 0.7514, 0.2486, 0.2714], ["Si", 0.4986, 0.5014, 0.2714], ["Si", 0.7514, 0.7486, 0.2714], ["Ge", 0.1236, 0.3736, 0.2263], ["Si", 0.3764, 0.1264, 0.2263], ["Ge", 0.1236, 0.8736, 0.2263], ["Si", 0.3764, 0.6264, 0.2263], ["Ge", 0.6236, 0.3736, 0.2263], ["Si", 0.8764, 0.1264, 0.2263], ["Ge", 0.6236, 0.8736, 0.2263], ["Si", 0.8764, 0.6264, 0.2263], ["Si", 0.9986, 0.2486, 0.1803], ["Ge", 0.2514, 0.0014, 0.1803], ["Si", 0.9986, 0.7486, 0.1803], ["Ge", 0.2514, 0.5014, 0.1803], ["Si", 0.4986, 0.2486, 0.1803], ["Ge", 0.7514, 0.0014, 0.1803], ["Si", 0.4986, 0.7486, 0.1803], ["Ge", 0.7514, 0.5014, 0.1803], ["Si", 0.1236, 0.1264, 0.1352], ["Si", 0.3764, 0.3736, 0.1352], ["Si", 0.1236, 0.6264, 0.1352], ["Si", 0.3764, 0.8736, 0.1352], ["Si", 0.6236, 0.1264, 0.1352], ["Si", 0.8764, 0.3736, 0.1352], ["Si", 0.6236, 0.6264, 0.1352], ["Si", 0.8764, 0.8736, 0.1352], ["Si", 0.003, 0.9963, 0.0896], ["Si", 0.248, 0.2543, 0.0922], ["Si", 0.9962, 0.5051, 0.091], ["Si", 0.2512, 0.7487, 0.0881], ["Si", 0.5017, 0.9984, 0.0912], ["Si", 0.7508, 0.25, 0.09], ["Si", 0.5001, 0.5013, 0.0898], ["Si", 0.7467, 0.7521, 0.0912], ["Ge", 0.1218, 0.3825, 0.0463], ["Si", 0.379, 0.1303, 0.0509], ["Ge", 0.1244, 0.8684, 0.0391], ["Si", 0.3826, 0.6301, 0.0432], ["Ge", 0.6238, 0.3731, 0.0432], ["Si", 0.8801, 0.1276, 0.0469], ["Ge", 0.6183, 0.8702, 0.0435], ["Si", 0.874, 0.6325, 0.0466], ["Si", 0.0224, 0.2348, 0.0049], ["Ge", 0.2439, 0.0303, 0.0022], ["Si", 0.9716, 0.7605, 0.9961], ["Ge", 0.2735, 0.4834, 0.9991], ["Si", 0.4749, 0.2641, 0.0035], ["Ge", 0.773, 0.9809, 0.0036], ["Si", 0.4927, 0.7561, 0.9944], ["Ge", 0.7265, 0.5319, 0.0008], ["O", 0.2819, 0.2258, 0.5119], ["O", 0.7653, 0.5108, 0.9424], ["O", 0.3693, 0.3875, 0.4668], ["Hf", 0.1239, 0.7014, 0.6672], ["O", 0.2502, 0.8552, 0.8744], ["O", 0.1925, 0.3558, 0.8074], ["O", 0.9195, 0.5087, 0.492], ["O", 0.139, 0.1169, 0.598], ["Hf", 0.4154, 0.1769, 0.9056], ["O", 0.2244, 0.7594, 0.7836], ["O", 0.4843, 0.5003, 0.9123], ["O", 0.5217, 0.68, 0.8525], ["Hf", 0.817, 0.034, 0.8964], ["O", 0.5651, 0.2151, 0.8692], ["Si", 0.921, 0.3181, 0.7084], ["O", 0.8638, 0.8606, 0.4649], ["O", 0.541, 0.4203, 0.8151], ["O", 0.9275, 0.9312, 0.8504], ["O", 0.2455, 0.6121, 0.6997], ["O", 0.8226, 0.2218, 0.8842], ["O", 0.4818, 0.0006, 0.8898], ["O", 0.4938, 0.7588, 0.937], ["O", 0.5438, 0.2591, 0.6934], ["O", 0.6911, 0.5248, 0.6521], ["O", 0.5858, 0.9051, 0.6735], ["Hf", 0.9661, 0.0143, 0.7022], ["O", 0.7791, 0.3565, 0.7173], ["Hf", 0.5946, 0.6191, 0.6086], ["O", 0.638, 0.9889, 0.7652], ["O", 0.0805, 0.8516, 0.7046], ["O", 0.3998, 0.4044, 0.7473], ["Hf", 0.3628, 0.7468, 0.8227], ["O", 0.9959, 0.6816, 0.9511], ["O", 0.3798, 0.8676, 0.9884], ["O", 0.4896, 0.6768, 0.6632], ["O", 0.615, 0.5191, 0.7374], ["O", 0.1825, 0.3372, 0.6709], ["Hf", 0.4171, 0.5603, 0.7097], ["Hf", 0.5309, 0.307, 0.6275], ["O", 0.4625, 0.6768, 0.7673], ["Hf", 0.2159, 0.9061, 0.745], ["O", 0.6278, 0.1256, 0.4676], ["O", 0.9971, 0.2792, 0.7509], ["Hf", 0.3796, 0.3069, 0.8085], ["O", 0.7475, 0.3236, 0.4952], ["O", 0.5162, 0.199, 0.7819], ["O", 0.7082, 0.7464, 0.7089], ["Hf", 0.8667, 0.2147, 0.6112], ["O", 0.6109, 0.6406, 0.9826], ["Hf", 0.9942, 0.2556, 0.898], ["O", 0.1294, 0.1428, 0.9909], ["O", 0.2435, 0.7998, 0.6354], ["Hf", 0.614, 0.3308, 0.7488], ["O", 0.5186, 0.4658, 0.5845], ["Hf", 0.553, 0.8455, 0.742], ["O", 0.4748, 0.7517, 0.583], ["O", 0.2544, 0.4127, 0.5745], ["Si", 0.3432, 0.484, 0.9008], ["Hf", 0.3089, 0.1236, 0.5781], ["O", 0.8834, 0.8728, 0.9828], ["O", 0.9689, 0.6413, 0.8448], ["Hf", 0.1206, 0.505, 0.8306], ["O", 0.4615, 0.2441, 0.566], ["Hf", 0.3836, 0.8619, 0.5384], ["O", 0.8309, 0.9349, 0.6695], ["Hf", 0.801, 0.9146, 0.7963], ["O", 0.6979, 0.2605, 0.6123], ["Hf", 0.1261, 0.1825, 0.7795], ["O", 0.9748, 0.2994, 0.9602], ["O", 0.2373, 0.9684, 0.5432], ["Hf", 0.6293, 0.6, 0.8011], ["Hf", 0.3736, 0.8944, 0.9219], ["O", 0.7156, 0.663, 0.4788], ["Hf", 0.7446, 0.5064, 0.5091], ["O", 0.3584, 0.1416, 0.8402], ["O", 0.74, 0.2936, 0.7979], ["O", 0.7692, 0.7338, 0.9025], ["O", 0.9246, 0.7879, 0.7774], ["O", 0.4358, 0.9029, 0.8002], ["Hf", 0.0497, 0.9847, 0.5623], ["O", 0.8138, 0.5779, 0.775], ["O", 0.9738, 0.3436, 0.5911], ["Hf", 0.3999, 0.3906, 0.5386], ["O", 0.6741, 0.776, 0.7927], ["O", 0.3747, 0.1916, 0.6389], ["Hf", 0.4166, 0.8455, 0.6433], ["O", 0.0177, 0.0134, 0.4996], ["O", 0.9968, 0.0664, 0.9131], ["O", 0.3763, 0.8847, 0.7118], ["O", 0.4798, 0.9571, 0.4974], ["O", 0.7039, 0.0062, 0.8459], ["Si", 0.7201, 0.8403, 0.6671], ["Hf", 0.0975, 0.9839, 0.8616], ["O", 0.7617, 0.5833, 0.5681], ["O", 0.7281, 0.0277, 0.9503], ["O", 0.2521, 0.5198, 0.9412], ["O", 0.9212, 0.1927, 0.676], ["O", 0.3672, 0.3544, 0.9866], ["Hf", 0.6866, 0.3405, 0.8534], ["O", 0.2931, 0.053, 0.9414], ["Hf", 0.6129, 0.6321, 0.9105], ["O", 0.4173, 0.4318, 0.6631], ["Si", 0.9371, 0.6497, 0.7914], ["O", 0.3009, 0.7479, 0.498], ["O", 0.5416, 0.4943, 0.498], ["O", 0.133, 0.0709, 0.7219], ["Hf", 0.89, 0.6086, 0.9048], ["O", 0.0511, 0.5668, 0.7749], ["O", 0.954, 0.4431, 0.6826], ["O", 0.3331, 0.3419, 0.8835], ["O", 0.7187, 0.5275, 0.8593], ["Hf", 0.1177, 0.4145, 0.6177], ["O", 0.071, 0.5917, 0.6144], ["O", 0.0851, 0.1678, 0.8473], ["Hf", 0.3362, 0.2801, 0.6959], ["O", 0.4106, 0.9758, 0.5963], ["O", 0.1239, 0.6166, 0.4663], ["Hf", 0.5324, 0.0547, 0.8218], ["O", 0.727, 0.7647, 0.6206], ["O", 0.1532, 0.9967, 0.7998], ["Hf", 0.8973, 0.6799, 0.6036], ["O", 0.9166, 0.6759, 0.6685], ["O", 0.5189, 0.1988, 0.959], ["O", 0.2854, 0.5665, 0.8575], ["O", 0.9891, 0.821, 0.5853], ["O", 0.293, 0.2046, 0.7562], ["O", 0.8972, 0.0674, 0.5806], ["O", 0.0132, 0.4295, 0.8768], ["Hf", 0.7943, 0.554, 0.7027], ["O", 0.8951, 0.0299, 0.7582]]}, "definitions": "The barrier for holes is the channel's valence edge less the insulator's, and that for electrons is the insulator's conduction edge less the channel's. By our own rule, the glass's valence edge passes over one filled level for every 20 anions, which in oxides usually puts it 0.2 to 0.7 eV under the highest, and with nitrogen can put it further. Its conduction edge passes over up to as many empty levels that are spread over fewer than ten atoms.", "run_times": ["r²SCAN and HSE06 on the channel's crystal in our DFT code (8 atoms): 120 s on 16 vCPUs (Intel Xeon).", "melt, quench and vibrations of the glass with PET-MAD, 6 runs (99 atoms): 1,576 to 2,757 s each on 4 vCPUs (AMD EPYC).", "r²SCAN relaxation of the glass in our DFT code, 6 runs (99 atoms): 158 to 299 s each on 16 vCPUs (AMD EPYC, Intel Xeon).", "levels of the glass in our DFT code, once with HSE06 and twice with dielectric-dependent PBE0, 6 runs (99 atoms): 419 to 753 s each on 16 vCPUs (AMD EPYC, Intel Xeon).", "melt and quench of the insulator on the channel with PET-MAD, 10 runs (218 atoms): 478 to 1,137 s each on 16 vCPUs (AMD EPYC, Intel Xeon).", "r²SCAN relaxation of the stack in our DFT code, 10 runs (218 atoms): 146 to 485 s each on 16 vCPUs (AMD EPYC, Intel Xeon)."]}